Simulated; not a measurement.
{"formula": "WNi4", "space_group": "I4/m", "property": "lattice thermal conductivity", "of": {"temperature_K": 300}, "method": {"name": "the phonons' Boltzmann equation with three-phonon, four-phonon and isotope scattering but none by electrons, and wave-like tunnelling between branches, on forces from r²SCAN", "program": "The DFT code, phono3py 4.13 and FourPhonon 1.3, with our own scripts for the force constants", "known_error": "In our test on six metals, against the lattice's part in published calculations that have the electrons' scattering, three came within 15% and three were about 2 to 4 times too high, and four carbides and nitrides that we checked for their high values were 4 to 9 times too high."}, "notes": ["The conductivity is a mean over directions, for the perfect lattice as it is at 0 K, whether or not that survives to this temperature.", "The force constants were fitted to the forces in 138 randomly displaced supercells, without the long-range forces of Born charges, which need a gap.", "In r²SCAN the crystal has no gap, or one of under 0.1 eV. Heat that electrons carry, which is most of a good metal's, is left out, and so is their scattering of phonons. In our test, InAs, InSb and black phosphorus, whose calculated gaps are under 0.1 eV, came within 13% of their measured conductivities. Cu, TiC and θ-TaN came within 15% of the lattice's part in published calculations that have that scattering, but W was 4 times as high. Al was about 2 to 3.5 times as high as published even without it.", "The strongest bonds set the cubic forces' share, which says little of a loosely held atom.", "The carriers' medians are weighted by the heat that each mode carries, and that of the free path needn't be the product of the other two. These medians follow whichever modes still carry the heat, so more scattering can raise them.", "Branches are counted from the lowest at each wavevector.", "The phonons' mesh has 2,430 wavevectors, and a listed mode's share of the heat is that of all its equivalent wavevectors together. The modes nearest Γ also stand for the longer waves that the mesh misses, so their shares, and those of the lowest frequencies, depend on the mesh.", "Tunnelling between branches is in the conductivity, and is left out of the shares of the heat and of the medians. Tunnelling isn't calculated again for any figure in grains, with one isotope or without four-phonon scattering.", "The grains' walls are taken to scatter every phonon.", "The heat capacity and the diffusivity too are the vibrations' alone.", "The supercells' electrons are smeared by 0.2 eV, which weakens any anomaly that comes from the Fermi surface.", "Wavevectors q are in the reciprocal axes of the conventional cell.", "The values leave out spin–orbit coupling."], "structure": {"cell": {"a": 5.685, "c": 3.514}, "sites": [["W", "2a", 0, 0, 0], ["Ni", "8h", 0.1989, 0.4006, 0]], "relaxed_in": "r²SCAN", "starting_structure": "a measured one from the Crystallography Open Database"}, "values": {"conductivity_W_per_m_K": 11, "conductivity_by_axis_W_per_m_K": {"a": 11, "b": 11, "c": 12}, "isotopically_pure_conductivity_W_per_m_K": 12, "conductivity_in_100_nm_grains_W_per_m_K": 8.1, "lattice_thermal_diffusivity_mm2_per_s": 3.2, "isochoric_heat_capacity_MJ_per_m3_K": 3.37, "heat_carriers": {"median_free_path_nm": 17, "median_speed_km_per_s": 2.7, "median_lifetime_ps": 6.9, "percent_of_heat_capacity_that_carries_half_the_heat": 2.7}, "frequency_below_which_heat_is_carried_cm-1": {"50%": 99, "90%": 213}, "percent_of_heat_by_frequency_cm-1": {"0 to 25": 6, "25 to 50": 14, "50 to 75": 14, "75 to 100": 16, "100 to 125": 19, "125 to 150": 6, "150 to 175": 4, "175 to 200": 6, "200 to 225": 7, "225 to 250": 5, "over 250": 2}, "percent_of_heat_by_branch": {"1": 25, "2": 20, "3": 30, "4": 2, "5": 2, "6": 3, "7 to 15": 18}, "modes_that_carry_the_most_heat": [{"branch": 3, "at": "q = (1/9, 0, 0)", "equivalent_wavevectors": 4, "frequency_cm-1": 36, "speed_km_per_s": 5.6, "lifetime_ps": 46, "percent_of_heat": 3.0}, {"branch": 3, "at": "q = (0, 0, 1/15)", "equivalent_wavevectors": 2, "frequency_cm-1": 33, "speed_km_per_s": 5.2, "lifetime_ps": 78, "percent_of_heat": 2.2}, {"branch": 1, "at": "q = (1/9, 0, 0)", "equivalent_wavevectors": 4, "frequency_cm-1": 20, "speed_km_per_s": 3.8, "lifetime_ps": 65, "percent_of_heat": 2.0}, {"branch": 3, "at": "q = (1/9, 0, 1/15)", "equivalent_wavevectors": 8, "frequency_cm-1": 54, "speed_km_per_s": 5.8, "lifetime_ps": 16, "percent_of_heat": 2.0}, {"branch": 3, "at": "q = (1/9, 1/9, 1/15)", "equivalent_wavevectors": 8, "frequency_cm-1": 67, "speed_km_per_s": 5.7, "lifetime_ps": 13, "percent_of_heat": 1.3}, {"branch": 3, "at": "q = (1/9, 1/9, 0)", "equivalent_wavevectors": 4, "frequency_cm-1": 53, "speed_km_per_s": 5.6, "lifetime_ps": 22, "percent_of_heat": 1.3}, {"branch": 2, "at": "q = (1/9, 0, 1/15)", "equivalent_wavevectors": 8, "frequency_cm-1": 31, "speed_km_per_s": 3.6, "lifetime_ps": 26, "percent_of_heat": 1.2}, {"branch": 1, "at": "q = (1/9, 0, 1/15)", "equivalent_wavevectors": 8, "frequency_cm-1": 20, "speed_km_per_s": 2.3, "lifetime_ps": 57, "percent_of_heat": 1.1}], "heat_capacity_weighted_anharmonic_linewidth_percent_of_frequency": 0.66, "cubic_forces_at_classical_thermal_displacements_percent_of_harmonic": 14, "four_phonon_percent_of_heat_carrying_phonons_scattering": 5, "tunnelling_percent_of_conductivity": 1}, "ground_state": {"method": "r²SCAN", "program": "dft", "energy_above_hull_meV_per_atom": 0, "magnetic_order": "none"}, "notes_on_the_results": {"notes": ["The conductivity would be 6% higher without four-phonon scattering, and 2% lower in the relaxation-time approximation.", "Our own correction for the longest sound waves, which phono3py's mesh samples poorly, gives 7% of the conductivity.", "A separate calculation of its harmonic spectrum, by frozen waves, found no imaginary mode at its own wavevectors."]}, "run_times": {"this_property": ["Drawing of randomly displaced supercells: 1 s on 4 vCPUs (Intel Xeon).", "r²SCAN single point, 138 runs: from 16 s (20 atoms, 72 k-points) to 2.2 min (30 atoms, 100 k-points) on 16 vCPUs, summing to 97 min.", "r²SCAN single point, 4 runs (20 atoms, 4×4×4 k-mesh): 51 to 65 s each on 4 vCPUs (AMD EPYC), summing to 4.0 min.", "phono3py and FourPhonon, phonon Boltzmann transport with three-phonon scattering and randomly sampled four-phonon processes, after a fit of force constants to given forces (5 atoms, 2,430 three-phonon q-points): 5.6 min on 16 vCPUs (AMD EPYC).", "Together these used 28 vCPU-hours."]}}